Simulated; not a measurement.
{"property": "adsorption energy", "adsorbate": "Si2Cl6", "adsorbate_name": "hexachlorodisilane", "adsorbate_formula": "Cl6Si2", "surface": "W(110), with half a layer of O in threefold hollows (2×1)", "series": ["Adsorption of Si2Cl6 on metals with adsorbed O, changing the metal, with its usual cover of O"], "definition": "The energy of the slab with one adsorbate, less those of the relaxed clean slab and the free adsorbate, so that a negative one means binding. It has no zero-point, thermal or spin–orbit term.", "method": "Plane-wave PAW DFT, with a dipole correction and Gaussian smearing of 0.2 eV, extrapolated to none. r²SCAN+rVV10 relaxed the slabs at a cutoff of 570 eV with a Γ-centred 3×3 mesh. rev-vdW-DF2 and vdW-DF2 each relaxed the lowest structure and its references again, with no search of its own (so a looser form may be lower in it) and with the slab scaled to its own lattice, at 510 eV (570 for vdW-DF2). The free adsorbate is in a box, at Γ with 0.01 eV of smearing. The DFT code's cutoffs are the middle of a smooth edge, and its single points have its search for lower electronic states. The slab's runs have no spin.", "slab": "The slab was cut from the bulk crystal, with 4 atomic layers. The lowest 2 are held at the bulk's places. Its cell has 64 W and 8 O, and one adsorbate on one side, which is 0.88 per nm².", "search": "The learned potential PET-MAD with D3 and another learned potential proposed poses from 240 starts and 48 further moves. DFT took a few steps in 13 trials, and went on to relax 5. The search was for the whole molecule, and didn't look for its reactions, whose products may lie much lower. Starts were put in contact, so a barrier may lie between the gas and a structure here.", "known_errors": "This sort of face wasn't checked against measurements. On others r²SCAN+rVV10 mostly bound small adsorbates too strongly, with mean errors of 23% for atoms, radicals and CO on bare metals, 31% for other molecules there and 41% on bare conducting compounds. Against the RPA on its own structures, on Cu, Ru, Mo and TiN, r²SCAN+rVV10 bound molecules more strongly by 0.42 eV on average (44%, in 38 cases), and atoms and radicals by 0.45 eV (12%, in 17). rev-vdW-DF2 did so by 21% and 13%. In 70 random cases, two searches that were at least as thorough as this one differed by over 0.05 eV in five (by up to 1.2 eV, or about 50%), and in a sixth only one of them found a minimum with the molecule whole. So a lower structure is missed in a few per cent or more. In 25 cases, 1.3 to 2 times the area moved the energy by 0.02 eV on average (1%), and 0.19 at most. On ten metallic faces two more held layers moved CO's and O's energies by 0.06 eV on average (2%), and by 0.13 at most.", "adsorption_energy_eV": {"r²SCAN+rVV10": -0.76, "rev-vdW-DF2": -0.59, "vdW-DF2": -0.58}, "agreement": "The 3 functionals agree on the sign. They span 0.18 eV, or 24% of r²SCAN+rVV10's value.", "lower_product_from_another_start": {"about": "So in r²SCAN+rVV10 the whole adsorbate is at best metastable. The barrier to this wasn't calculated and may be high, and other products may lie lower.", "binding": "It is split into Cl4Si2 (bonded to the surface's O and W) and 2 × Cl (bonded to the surface's W). Within the adsorbate 2 Si–Cl bonds opened.", "energy_from_the_same_zero_eV": {"r²SCAN+rVV10": -2.77, "rev-vdW-DF2": -2.41, "vdW-DF2": -1.19}}, "log10_of_the_desorption_rate_per_s": {"about": "Only an estimate, which takes the binding energy for the barrier. Its prefactor of 1e16 per second is assumed, and could be off by two or three powers of ten. Each 0.1 eV of error in the energy is about another, and r²SCAN+rVV10 mostly binds too strongly, so the true rate is probably higher, and may lie outside the range. A reaction may come first.", "150 °C": {"r²SCAN+rVV10": 7, "range_over_the_functionals": [7, 9]}, "300 °C": {"r²SCAN+rVV10": 9, "range_over_the_functionals": [9, 11]}}, "in_r²SCAN+rVV10": {"geometry": {"about": "A bond here is a distance within 0.4 Å of the sum of two covalent radii, or 0.3 Å with H.", "binding": "No atom of it is within bonding distance of the surface, and it has no ordinary hydrogen bond.", "pair_that_comes_nearest_to_a_bond_ang": {"adsorbate Cl to surface W": 3.58}, "height_of_its_lowest_Cl_over_the_outermost_O_ang": 2.29, "its_most_changed_bonds_free_and_adsorbed_ang": {"Si–Si": [[2.327, 2.364]], "Si–Cl": [[2.033, 2.041], [2.033, 2.04], [2.034, 2.036], [2.034, 2.035]]}, "largest_move_in_the_slab_but_for_H_ang": {"O": 0.02}, "shortest_distance_to_its_periodic_images_ang": 6.75}, "parts_of_the_energy_eV": {"straining_the_slab": 0.01, "straining_the_adsorbate": 0.08, "joining_the_two_in_those_shapes": -0.85}, "rVV10's_term_within_the_whole_eV": -0.64, "bader_charges_e": {"net_on_the_adsorbate's_atoms": -0.02}, "dipole_of_the_free_adsorbate_debye": 0.0, "work_function_clean_and_covered_eV": [5.13, 4.85], "d_band_centre_of_the_clean_site_from_the_fermi_level_eV": {"W": -0.11}, "other_relaxed_structures": [{"binding": "No atom of it is within bonding distance of the surface, and it has no ordinary hydrogen bond.", "energy_from_the_same_zero_eV": -0.72}], "structure": {"about": "In Å, from the slab's nearest atom, with z along the outward normal.", "cell_ang": [[10.951, 0.0, 0.0], [-3.65, 10.325, 0.0], [0.0, 0.0, 29.0]], "adsorbate": ["Si 1.97 -2.18 3.33", "Cl -1.47 -1.34 2.54", "Si -0.30 -2.80 3.33", "Cl -0.61 -4.54 2.30", "Cl -0.87 -3.12 5.26", "Cl 3.14 -3.64 2.51", "Cl 2.28 -0.44 2.31", "Cl 2.56 -1.89 5.26"], "nearest_atoms_of_the_slab": ["O 0.00 0.00 0.00", "O 1.82 -5.19 0.00", "O 0.91 -2.59 0.02", "W 1.42 -0.94 -1.13", "W -0.53 -3.43 -1.18", "W 2.33 -3.53 -1.13", "W -1.44 -0.84 -1.18", "O -3.65 -5.18 0.01", "W 0.39 -6.01 -1.19", "W 4.04 -0.84 -1.18"]}}, "as_the_other_functionals_relaxed_it": {"rev-vdW-DF2": {"lattice_longer_by_percent": 0.3, "distance_from_its_Cl_to_W_ang": 3.66}, "vdW-DF2": {"lattice_longer_by_percent": 2.7, "distance_from_its_Cl_to_W_ang": 3.87}}, "orbital_levels_from_the_vacuum_eV": {"about": "An empty level within 1.2 eV of the vacuum is left out.", "r²SCAN+rVV10": {"free_adsorbate": {"highest_filled": -7.79, "lowest_empty": -1.72}}}, "runs_below": "They are those on the slab with its adsorbate, and any that ran out of memory. The references' had like inputs, and are left out with their warnings. The first steps were stopped after six on purpose, which the DFT code can call a failure.", "run_times": ["relaxations with a learned potential, and not DFT (80 atoms): 29 s on one shared H100.", "search for poses with the learned potential PET-MAD-S 1.6.0 and D3 (80 atoms): 799 s on 16 vCPUs (AMD EPYC).", "r²SCAN+rVV10 first steps from several poses in the DFT code, 4 runs (80 atoms): 1,526 to 2,790 s each on 8 vCPUs (Intel Xeon).", "r²SCAN+rVV10 relaxation, 5 runs (80 atoms): 185 to 1,122 s each on 8 vCPUs (Intel Xeon).", "r²SCAN+rVV10 single point, 5 runs (80 atoms): 171 to 389 s each on 16 vCPUs (AMD EPYC).", "run in the DFT code that needed more memory, 3 runs: 156 to 581 s each on 8 vCPUs (AMD EPYC, Intel Xeon).", "rev-vdW-DF2 relaxation, 2 runs (80 atoms): 428 to 1,019 s each on 8 vCPUs (AMD EPYC).", "rev-vdW-DF2 single point, 2 runs (80 atoms): 52 to 108 s each on 16 vCPUs (AMD EPYC, Intel Xeon).", "vdW-DF2 relaxation, 2 runs (80 atoms): 477 to 1,727 s each on 16 vCPUs (AMD EPYC, Intel Xeon).", "vdW-DF2 single point, 2 runs (80 atoms): 81 to 110 s each on 16 vCPUs (AMD EPYC, Intel Xeon)."]}